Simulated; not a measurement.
{"material": "amorphous SiO₂/largely crystalline HfO₂ with an oxide layer of 50% In and 50% Li, at 3.6×10¹⁴ cations/cm²", "family": "thinner and thicker dipole layers between amorphous silica and largely crystalline hafnia", "design": {"dopant": "Li", "codopant": "In", "share": 50, "cations": 4}, "added_cations_1e14_per_cm2": {"In": 1.81, "Li": 1.81}, "method": "Learned potentials made this structure. NEP89 quenched the two films, and PET-MAD relaxed them, and then, with every mass set to 25 u, melted the middle of the stack at 5000 K, held it at 3200 K for 4.5 ps, cooled it to 1400 K in 9 ps and then to 100 K, and relaxed it. r²SCAN at 500 eV (PAW, Γ point, dipole correction) then relaxed it for up to 12 steps, towards 0.12 eV/Å. Atoms tagged 0 stayed where the potentials put them, and those tagged 2 moved as one body. The undoped stacks' and crystalline oxides' values were calculated beforehand in the DFT code, with the same PAW files. A threshold shift is the vacuum step of a blank, which is the same stack with a layer of HfO₂, less this stack's. The blank's layer has as many cations as this one. What HSE06 adds to the blank is taken from a blank with eight. No cell was tested for whether bonds still join the silica to the hafnia.", "check_against_measurements": "At this dose the method failed its check. With La, Al and Y, mean shifts from the blank were 0.165 V off, where predicting no shift gives 0.166, though the three came out in the measured order. From the stack with no layer, which wasn't the check's zero, they were 0.05 V off. The measured values were interpolated or scaled from other doses, and the other elements and quantities are unchecked at this one. No measured shift was compared for In. No measured shift was compared for Li.", "limits": "There is no silicon channel, gate metal or fixed charge, and the layer was put at the interface by hand. The potentials have no explicit long-range electrostatics. PET-MAD's energies favour large dipoles more than r²SCAN's do, so it probably exaggerates differences between layers. The slab's free faces can set its gap. The melt's height is fixed by an assumed volume for each oxide, which the added thickness mostly repeats.", "note": "This is one small glass. Its step scatters from glass to glass by 0.6 to 1.2 V, depending on the layer, so only the mean of many is a prediction. A state's shares are as the DFT code divides it among the atoms, and another division would give other shares.", "zero_of_the_shifts": "The blank only adds HfO₂ to HfO₂, which should shift nothing, yet its vacuum step lies 0.21 ± 0.05 V from that of the stack with no layer, for an unknown cause. So the zero of these shifts is unsure by about that much, and those from the blank were mostly more negative than the measured ones.", "threshold_shift_of_all_cells_V": {"mean": -0.477, "standard_error": 0.083, "cells": 128, "mean_from_the_stack_with_no_layer": -0.264}, "r2SCAN": {"vacuum_step_hafnia_less_silica_eV": -0.273, "slab_gap_eV": 3.15, "highest_filled_state_shares": {"O": 0.95, "Si": 0.0, "Hf": 0.05, "Li": 0.0, "In": 0.0}, "lowest_empty_state_shares": {"O": 0.53, "Si": 0.05, "Hf": 0.04, "Li": 0.01, "In": 0.36}, "threshold_shift_V": -1.602, "largest_force_left_eV_per_angstrom": 0.058, "dopants": {"In": {"effective_coordination_number": 4.26, "oxygen_bond_angstrom": 2.086, "share_of_its_oxygens_on_Si": 0.67, "share_of_its_oxygens_on_Hf": 0.56}, "Li": {"effective_coordination_number": 3.0, "oxygen_bond_angstrom": 1.975, "share_of_its_oxygens_on_Si": 0.33, "share_of_its_oxygens_on_Hf": 0.67}}, "Si_O_Si_bridges": 40, "oxygens_on_one_Si": 16, "O_O_bonds": 0}, "structure_from_the_learned_potentials": {"cell_angstrom": [10.5, 10.5, 27.0], "elements": "O Si Si Si O O O Si O O O Si Si O Si O Si Si Si O Si O O Si O O O Si Si O O O O O Si O O Si O O Si O O O O Si O O Si O O O O Si O Si O O O Si Si O O Si O O O O O O O O Hf O O Hf O O O O Hf O O Hf Hf O Hf O O O Hf O Hf O O O O O Hf O Hf O O O Hf O O Hf O O Hf Hf O O Hf O O O O Hf Hf O O O O Hf O Hf O O Hf O O O Hf O O O Hf O Hf O O Hf O Li O In In O O Li", "tags": "11100011111001000110111001011001110001011000001100101011000001110010000121212211121221122211111221212111221211112122221122111122221211222222112111111111", "positions_angstrom": [[4.004, 4.01, 9.698], [4.929, 10.438, 15.696], [6.365, 7.421, 8.981], [1.159, 3.825, 5.792], [6.919, 7.622, 5.807], [6.469, 1.469, 6.029], [10.103, 4.05, 9.664], [8.795, 3.662, 10.518], [7.837, 0.965, 13.764], [7.757, 0.577, 10.999], [5.697, 3.901, 13.864], [8.874, 3.632, 6.117], [10.361, 4.846, 8.292], [3.998, 9.366, 14.86], [3.841, 4.795, 5.595], [1.033, 4.197, 7.378], [7.846, 0.888, 6.706], [7.133, 1.287, 9.634], [4.705, 9.983, 9.698], [4.77, 3.497, 5.196], [7.684, 6.461, 11.522], [10.009, 0.919, 9.921], [1.656, 10.289, 15.656], [8.081, 8.376, 6.691], [1.217, 0.791, 8.028], [8.53, 4.979, 11.453], [1.856, 8.238, 7.209], [6.737, 5.178, 14.067], [0.601, 10.435, 9.242], [8.982, 2.022, 6.41], [10.392, 9.069, 8.661], [6.739, 6.2, 12.818], [5.535, 8.598, 9.726], [8.377, 7.894, 11.701], [2.26, 1.358, 6.926], [3.602, 4.779, 7.194], [3.718, 9.927, 8.419], [9.324, 0.956, 11.375], [2.317, 4.683, 5.003], [7.57, 2.877, 9.81], [2.449, 9.589, 14.383], [7.567, 8.204, 8.25], [1.594, 2.268, 5.777], [10.159, 4.002, 5.165], [4.715, 6.122, 5.274], [6.066, 3.047, 6.079], [2.639, 1.886, 11.234], [5.586, 0.864, 9.62], [0.318, 7.854, 7.685], [0.245, 6.421, 8.458], [1.554, 10.05, 10.51], [8.157, 9.908, 6.15], [5.102, 1.202, 14.692], [4.162, 3.597, 8.137], [9.316, 2.604, 11.706], [2.614, 0.34, 11.527], [7.372, 3.883, 5.555], [3.384, 2.216, 7.738], [7.768, 0.681, 8.292], [3.17, 9.232, 7.042], [5.41, 7.195, 6.284], [1.818, 8.195, 13.816], [6.866, 6.391, 10.119], [9.458, 8.372, 16.082], [5.585, 6.609, 7.798], [2.811, 0.039, 6.149], [4.003, 10.066, 11.146], [9.612, 7.793, 6.564], [8.996, 4.578, 7.44], [4.389, 8.449, 6.352], [5.712, 3.369, 7.651], [9.375, 9.877, 16.852], [4.107, 10.411, 21.568], [3.985, 4.95, 17.548], [5.58, 10.412, 20.183], [2.351, 10.379, 17.636], [2.815, 8.668, 21.941], [8.1, 6.91, 19.989], [3.483, 5.071, 13.402], [6.903, 8.665, 18.378], [10.023, 4.06, 13.288], [8.103, 3.411, 19.99], [1.932, 8.547, 18.244], [4.107, 3.411, 21.571], [6.691, 5.164, 20.475], [10.4, 2.315, 14.227], [1.806, 6.109, 13.824], [5.574, 6.912, 20.181], [0.008, 1.661, 21.991], [0.008, 8.662, 21.994], [7.459, 3.484, 17.774], [1.525, 5.317, 18.323], [0.104, 5.293, 16.784], [4.153, 0.271, 17.082], [6.646, 5.238, 18.354], [2.854, 10.412, 19.983], [5.255, 8.66, 21.996], [0.13, 7.354, 16.459], [9.359, 3.411, 21.572], [6.084, 5.918, 15.379], [1.441, 5.166, 20.469], [1.766, 1.607, 18.349], [6.042, 3.408, 16.38], [8.857, 4.66, 17.109], [1.444, 1.663, 20.468], [0.323, 6.914, 20.178], [9.936, 0.003, 12.492], [6.694, 1.661, 20.476], [0.835, 3.442, 16.807], [6.865, 1.615, 18.407], [6.535, 6.953, 17.297], [2.516, 3.464, 17.79], [5.579, 3.412, 20.184], [8.074, 7.58, 16.204], [1.444, 8.664, 20.467], [0.328, 10.413, 20.178], [0.006, 5.163, 21.994], [5.253, 5.163, 21.997], [2.32, 0.084, 13.102], [4.28, 4.64, 15.477], [9.357, 6.912, 21.571], [8.105, 10.405, 19.991], [0.384, 5.026, 14.808], [8.241, 1.782, 16.205], [8.114, 4.309, 14.194], [7.588, 10.396, 17.718], [2.852, 3.414, 19.987], [9.362, 10.409, 21.57], [8.066, 5.164, 21.945], [8.068, 1.664, 21.946], [9.421, 0.719, 14.882], [2.812, 5.168, 21.94], [4.69, 7.617, 17.262], [3.218, 3.062, 15.907], [6.693, 8.662, 20.474], [2.848, 6.921, 19.985], [0.327, 3.414, 20.179], [2.816, 1.664, 21.94], [4.104, 6.913, 21.569], [5.256, 1.661, 21.997], [3.013, 6.808, 17.749], [9.567, 9.084, 14.592], [8.066, 8.661, 21.947], [6.686, 2.324, 14.794], [2.677, 6.121, 15.732], [1.488, 2.7, 15.228], [6.44, 10.038, 16.107], [10.167, 8.397, 12.71], [3.108, 3.828, 11.55], [0.136, 6.465, 12.7], [1.267, 4.285, 12.401], [7.296, 10.002, 12.58]]}, "structure_after_r2SCAN": {"cell_angstrom": [10.5, 10.5, 27.0], "elements": "O Si Si Si O O O Si O O O Si Si O Si O Si Si Si O Si O O Si O O O Si Si O O O O O Si O O Si O O Si O O O O Si O O Si O O O O Si O Si O O O Si Si O O Si O O O O O O O O Hf O O Hf O O O O Hf O O Hf Hf O Hf O O O Hf O Hf O O O O O Hf O Hf O O O Hf O O Hf O O Hf Hf O O Hf O O O O Hf Hf O O O O Hf O Hf O O Hf O O O Hf O O O Hf O Hf O O Hf O Li O In In O O Li", "tags": "11100011111001000110111001011001110001011000001100101011000001110010000121212211121221122211111221212111221211112122221122111122221211222222112111111111", "positions_angstrom": [[3.98, 3.986, 9.69], [4.828, 10.118, 15.547], [6.369, 7.408, 8.976], [1.159, 3.825, 5.792], [6.919, 7.622, 5.807], [6.469, 1.469, 6.029], [10.084, 4.004, 9.636], [8.763, 3.585, 10.467], [7.734, 0.672, 13.619], [7.725, 0.468, 10.93], [5.599, 3.616, 13.666], [8.874, 3.632, 6.117], [10.361, 4.846, 8.292], [3.883, 9.054, 14.721], [3.841, 4.795, 5.595], [1.033, 4.197, 7.378], [7.846, 0.888, 6.706], [7.094, 1.242, 9.625], [4.697, 9.951, 9.703], [4.77, 3.497, 5.196], [7.592, 6.331, 11.498], [10.009, 0.881, 9.907], [1.542, 10.001, 15.552], [8.081, 8.376, 6.691], [1.217, 0.791, 8.028], [8.467, 4.89, 11.381], [1.856, 8.238, 7.209], [6.612, 4.905, 13.928], [0.611, 10.422, 9.235], [8.982, 2.022, 6.41], [10.392, 9.069, 8.661], [6.6, 5.989, 12.73], [5.544, 8.579, 9.721], [8.24, 7.782, 11.733], [2.26, 1.358, 6.926], [3.602, 4.779, 7.194], [3.718, 9.927, 8.419], [9.278, 0.839, 11.338], [2.317, 4.683, 5.003], [7.514, 2.829, 9.78], [2.346, 9.362, 14.272], [7.567, 8.204, 8.25], [1.594, 2.268, 5.777], [10.159, 4.002, 5.165], [4.715, 6.122, 5.274], [6.066, 3.047, 6.079], [2.67, 1.785, 11.224], [5.546, 0.845, 9.603], [0.318, 7.854, 7.685], [0.245, 6.421, 8.458], [1.573, 9.984, 10.464], [8.157, 9.908, 6.15], [4.99, 0.884, 14.544], [4.162, 3.597, 8.137], [9.247, 2.493, 11.638], [2.61, 0.242, 11.516], [7.372, 3.883, 5.555], [3.384, 2.216, 7.738], [7.768, 0.681, 8.292], [3.17, 9.232, 7.042], [5.41, 7.195, 6.284], [1.703, 8.004, 13.629], [6.83, 6.325, 10.066], [9.336, 8.076, 15.946], [5.585, 6.609, 7.798], [2.811, 0.039, 6.149], [4.005, 9.977, 11.152], [9.612, 7.793, 6.564], [8.996, 4.578, 7.44], [4.389, 8.449, 6.352], [5.712, 3.369, 7.651], [9.237, 9.557, 16.753], [3.915, 10.033, 21.394], [3.807, 4.582, 17.412], [5.388, 10.034, 20.009], [2.267, 10.029, 17.534], [2.623, 8.291, 21.766], [7.908, 6.533, 19.815], [3.427, 4.904, 13.314], [6.732, 8.306, 18.224], [9.944, 3.863, 13.226], [7.911, 3.034, 19.816], [1.787, 8.194, 18.076], [3.916, 3.034, 21.397], [6.5, 4.787, 20.301], [10.261, 2.069, 14.106], [1.704, 5.894, 13.74], [5.383, 6.535, 20.007], [-0.184, 1.283, 21.817], [-0.184, 8.285, 21.82], [7.285, 3.111, 17.603], [1.36, 4.962, 18.164], [-0.077, 4.975, 16.678], [4.049, -0.043, 16.933], [6.451, 4.853, 18.188], [2.662, 10.035, 19.808], [5.063, 8.283, 21.822], [0.011, 7.04, 16.282], [9.167, 3.034, 21.397], [5.956, 5.594, 15.26], [1.249, 4.788, 20.295], [1.589, 1.243, 18.17], [5.873, 3.079, 16.192], [8.674, 4.342, 16.983], [1.253, 1.286, 20.294], [0.132, 6.537, 20.004], [9.89, -0.175, 12.398], [6.503, 1.284, 20.302], [0.651, 3.111, 16.636], [6.68, 1.244, 18.23], [6.428, 6.589, 17.162], [2.329, 3.101, 17.607], [5.387, 3.035, 20.01], [7.965, 7.258, 16.07], [1.252, 8.286, 20.292], [0.136, 10.036, 20.003], [-0.186, 4.785, 21.82], [5.061, 4.785, 21.823], [2.254, -0.057, 13.061], [4.145, 4.338, 15.369], [9.165, 6.535, 21.397], [7.914, 10.028, 19.816], [0.322, 4.773, 14.732], [8.09, 1.524, 16.051], [8.014, 4.088, 14.047], [7.434, 10.024, 17.588], [2.66, 3.036, 19.813], [9.17, 10.032, 21.396], [7.874, 4.787, 21.77], [7.876, 1.286, 21.772], [9.292, 0.469, 14.776], [2.62, 4.79, 21.766], [4.573, 7.235, 17.141], [3.057, 2.76, 15.712], [6.501, 8.284, 20.3], [2.656, 6.544, 19.811], [0.135, 3.037, 20.004], [2.624, 1.287, 21.765], [3.912, 6.536, 21.395], [5.064, 1.284, 21.823], [2.879, 6.471, 17.622], [9.438, 8.836, 14.478], [7.874, 8.284, 21.773], [6.552, 2.024, 14.607], [2.58, 5.874, 15.61], [1.372, 2.306, 15.063], [6.327, 9.682, 15.942], [10.123, 8.206, 12.619], [3.092, 3.726, 11.539], [-0.034, 6.243, 12.69], [1.202, 4.132, 12.335], [7.349, 9.611, 12.415]]}, "run_times": ["melt and quench of 2 cells with the learned potential PET-MAD, 64 runs (152 atoms): 3,425 to 6,943 s each on 4 vCPUs (AMD EPYC, Intel Xeon).", "r²SCAN relaxation, 128 runs (152 atoms): 103 to 882 s each on 16 vCPUs (AMD EPYC, Intel Xeon).", "HSE06 single point, 4 runs (152 atoms): 341 to 690 s each on 16 vCPUs (AMD EPYC, Intel Xeon)."]}